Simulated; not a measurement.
{"formula": "SrCuSF", "space_group": "P4/nmm", "property": "point defect", "of": {"defect": "Mg on Cu's site"}, "method": {"name": "HSE06 supercell at one k-point, with the atoms held where r²SCAN left them after a search in PBEsol, and corrected for its size", "program": "VASP 6.6.1, with our DFT code for the band gap and the permittivities, and pydefect 0.10.1 for the correction", "known_error": "Twenty donors' levels were 0.13 eV from measured ones on average, but the eight deeper than 0.1 eV were 0.3 off and the worst 1.2."}, "notes": ["Charges from +1 to −1 were calculated, in a supercell of 64 atoms whose images lie 11.1 Å apart. There, at one mean-value k-point, away from Γ, VASP relaxed twelve defect structures with PBEsol, and then, with r²SCAN, the best at each charge that the defect held. A relaxation stops, often at its first step in the second functional, once it is predicted to gain under 4 meV more in the first or 8 meV in the second, and that gain is counted. One that runs out of steps may have up to 50 meV left. The size correction (after Kumagai and Oba) uses a static permittivity of 10.9 to 13.3 by axis.", "This Mg has its usual valence at a charge of +1, so at −1 the last electrons may be trapped on the host's atoms beside it, or lie in its own 3s shell. Only the nearest neighbours are listed, so longer bonds may be left out.", "The remaining notes are on the crystal's structure and ground state.", "r²SCAN puts Cu's and Ag's filled d levels too high, so such a compound's gap is typically 0.6 to 1.1 eV too narrow, and can close."], "caution": "Some of these results are doubtful; see the notes after them.", "values": {"host_band_gap_eV": 2.87, "stable_charges": null, "transition_levels": [{"charges": "+1/-1", "above_valence_band_eV": null, "below_conduction_band_eV": null}]}, "structure": {"origin_choice": 2, "cell": {"a": 3.935, "c": 8.664}, "sites": [["Sr", "2c", 0.25, 0.25, 0.3308], ["Cu", "2a", 0.75, 0.25, 0], ["S", "2c", 0.25, 0.25, 0.8396], ["F", "2b", 0.75, 0.25, 0.5]], "relaxed_in": "r²SCAN", "starting_structure": "a calculated one from the Materials Project"}, "ground_state": {"method": "r²SCAN", "program": "our DFT code", "energy_above_hull_meV_per_atom": 0, "magnetic_order": "none"}, "notes_on_the_results": {"notes": ["VASP then ran HSE06 on four of the defect's structures and on the perfect cell, with the atoms held. Those are the states that were stable in r²SCAN or might become so, and the hybrid hasn't tested any other charge. The valence-band top is the perfect cell's highest level, moved by r²SCAN's step from its k-point to the true top, and the gap of 2.9 eV is HSE06's by our DFT code.", "As the Fermi level rises through the gap, the defect's charge seems to go from +1 to −1. (+1/−1) isn't settled: at a charge of 0, the study in r²SCAN, with self-interaction taken out, traps its electron, and the hybrid binds it less than that study does, and by under 0.6 eV if at all, on a structure from that study. Whatever that state's energy, the charges +1 and −1 cross 2.75 eV above the valence-band top and 0.12 eV below the conduction-band bottom, so the donor level is at least that deep. The charge of −1 may not be stable at all, since the state at a charge of 0 may lie lower.", "Counting from the valence-band top, the study from r²SCAN's energies, in the same gap, has (+1/0) at 2.54 eV; (0/−1) unsettled at 2.79 eV. That study's energy at a charge of 0 isn't plain r²SCAN's, whose self-interaction tends to spread a carrier. The trapped electron's energy is taken from its orbital, as calculated in the same structure without that carrier. Not all of that study's levels are settled.", "At a charge of +1, it has 4 S at 2.41 Å and 4 Cu at 2.89 Å, where Cu had 4 S at 2.41 Å and 4 Cu at 2.78 Å. At a charge of −1, it has 4 S at 2.49 to 2.63 Å and 3 Cu at 2.60 to 2.83 Å, where Cu had 4 S at 2.41 Å and 4 Cu at 2.78 Å (of which 2 Cu are now 3.04 to 3.24 Å away), and lies 0.5 Å off the site, and one Cu atom has moved 0.9 Å towards the defect's site.", "With self-interaction taken out, the study in r²SCAN traps an electron 0.33 eV from the conduction-band bottom, at a charge of 0. Methods can differ by half an eV or more on such a carrier, even on one structure.", "These further numbers aren't settled. A state at a charge of 0 isn't counted, since a carrier is bound less than in r²SCAN with its self-interaction taken out. If it is counted, then by HSE06's own states, at +1, 0 and −1, (+1/0) lies 0.03 eV inside the conduction band.", "HSE06 often makes so wide a gap too narrow, by a few tenths of an eV or, in the widest, by over 2 eV, so levels may lie further from one edge or both than is given, and one just inside the true gap may be missed."]}, "run_times": {"this_property": ["Our DFT code, r²SCAN single point (8 atoms, 64 k-points): 7 s on 4 vCPUs (AMD EPYC).", "Our DFT code, HSE06 single point (8 atoms, 64 k-points): 14 s on 16 vCPUs (AMD EPYC).", "Our DFT code, r²SCAN single point with band energies (8 atoms, 128 k-points, bands at 4 k-points): 9 s on 4 vCPUs (AMD EPYC).", "Our DFT code, r²SCAN DFPT Γ-point phonons, permittivity and Born charges with their ground state (8 atoms, 100 k-points, further k-points of its own for the field's response): 30 s on 16 vCPUs (AMD EPYC).", "pydefect, finite-size charge corrections, 16 runs: 2 to 3 s each on 4 vCPUs, summing to 34 s.", "Its runs, timed or not, include those on the perfect crystal, and the semilocal search for the defect's structures."]}}